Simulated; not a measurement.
{"formula": "Sc2Ti4Sn3C3", "space_group": "C2/c", "property": "Mössbauer parameters", "of": {"nucleus": "119Sn"}, "method": {"name": "r²SCAN", "program": "dft", "known_error": "In our tests its isomer shifts missed 27 measured ones by 0.12 mm/s on average, and its splittings were typically a quarter off, and too large for tin(II)."}, "notes": ["The parameters are for atoms at rest. Velocities are for the γ ray of 23.87 keV. The splitting has the sign of eQVzz, for the excited level's tabulated quadrupole moment Q of −132 mb (Stone, IAEA, INDC(NDS)-0833, 2021). A site's number counts its element's sites in the structure's order.", "The isomer shift is against CaSnO₃ or SnO₂, from the density at the nucleus by a straight line that is fitted to the measured shifts of 27 sites. How well it ranks similar crystals hasn't been tested.", "Spin–orbit coupling is left out, which can move the gradients at and beside Sn. In our tests it moved some heavy elements' by next to nothing, and Bi's in Bi₂Se₃ by over half."], "structure": {"cell": {"a": 9.694, "b": 5.597, "c": 14.407, "beta": 103.03}, "sites": [["Sc", "8f", 0.0507, 0.0808, 0.9114], ["Ti", "8f", 0.1096, 0.412, 0.0773], ["Ti", "8f", 0.2264, 0.4195, 0.4227], ["Sn", "4e", 0, 0.5608, 0.25], ["Sn", "8f", 0.1786, 0.0951, 0.2512], ["C", "4c", 0.25, 0.25, 0], ["C", "8f", 0.0873, 0.2619, 0.4999]], "relaxed_in": "r²SCAN", "starting_structure": "a calculated one from the Open Quantum Materials Database"}, "values": {"sites": {"Sn1": {"isomer_shift_mm_per_s": 2.12, "quadrupole_splitting_mm_per_s": 2.57, "Vzz_1e21_V_per_m2": -31.1, "asymmetry": 0.02, "Vzz_axis": "at 37° to its shortest bond (to Ti)"}, "Sn2": {"isomer_shift_mm_per_s": 2.1, "quadrupole_splitting_mm_per_s": 2.57, "Vzz_1e21_V_per_m2": -31.0, "asymmetry": 0.01, "Vzz_axis": "at 41° to its shortest bond (to Sc)"}}, "mean_isomer_shift_mm_per_s": 2.11}, "ground_state": {"method": "r²SCAN", "program": "dft", "energy_above_hull_meV_per_atom": 39, "magnetic_order": "none"}, "notes_on_the_results": {"notes": ["By Löwdin's projections, Sn1's valence shell holds 1.48 s and 2.94 p electrons, of which the p orbital along the axis of Vzz holds 1.28 electrons, and the two across it 0.83 each on average; Sn2's valence shell holds 1.48 s and 2.95 p electrons, of which the p orbital along the axis of Vzz holds 1.28 electrons, and the two across it 0.83 each on average. These counts move charge from anions to cations, so they compare only between sites with like neighbours, and to about 0.03 electron. In our tests such counts followed large changes of a gradient, but not always those of about 10%. In a few test crystals an s electron was worth about +3.6 mm/s of shift, and a p electron −0.4."]}, "run_times": {"this_property": ["r²SCAN single point with electric field gradients, 2 runs (24 atoms): 33 s (243 k-points) and 79 s (576 k-points) on 16 vCPUs (Intel Xeon).", "r²SCAN single point (24 atoms, 243 k-points): 50 s on 16 vCPUs (Intel Xeon).", "Together these used 43 vCPU-minutes."]}}